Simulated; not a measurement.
{"material": "AlN with Mg on 12.5% of the cation sites and W on 4.17% of the cation sites, stress-free", "wanted": "its permittivity, stiffness and piezoelectric constants", "series": ["AlN with 3n Mg on cation sites and n W on cation sites, in a cell of 48 formula units, stress-free: the number n changes"], "method": "Plane-wave PAW DFT in our DFT code, at 0 K, in a neutral periodic cell of 48 formula units, Al40Mg6W2N48, with a smooth cutoff centred at 570 eV (510 in HSE06). Structures were searched with the learned potential PET-MAD, and relaxed on the forces of r²SCAN+rVV10. The cations are in one fixed quasi-random arrangement. The cell's a and c are relaxed, and it keeps its hexagonal shape. Values in r²SCAN, PBEsol, LDA and HSE06 are each relaxed again in that functional, on its own lattice. Gaps are between the last filled and the first empty level on four k-points that include Γ, after a search for lower electronic states. Optical permittivities and Born charges are by perturbation theory, on k-points that our DFT code refines. The ions' harmonic response, the stiffness and the Berry phases are by finite differences on the k-point (¼, ¼, ¼), and in HSE06 on those four points.", "definitions": "Permittivities are relative and at fixed strain, stiffnesses are at fixed field, and piezoelectric constants are the proper ones. All are those of one domain, with no part from moving walls, hopping defects or a change of phase. Axis 3 is c, from a cation to the anion that it bonds along c, and the tensors are averaged about it. d33f = e33/C33 and e31f = e31 − e33·C13/C33 are a clamped film's, kt² = e33²/(e33² + ε₀·ε33·C33), and the sound speed is the longitudinal one at open circuit. The effective polar frequency is that at which one vibration with all the Born charges' strength would give the ions' part of the permittivity. The shifts are means along axis 3, for a field or a strain along it, and linearity is tested only there. Coordinations are Hoppe's effective ones.", "known_errors": ["Mean errors of r²SCAN+rVV10 against measurements at room temperature, with marks that were set beforehand: undoped wurtzites' stiffness, 5% on 15 values (mark 10%); undoped wurtzites' piezoelectric constants, 17% on 6 values (mark 20%); undoped wurtzites' static permittivity, 8% on 5 values (mark 15%); AlScN's stiffness, 5% on 14 values (mark 10%) and 8% on 6 changes with doping (mark 50%); AlScN's piezoelectric constants e, 10% on 11 values (mark 20%) and 22% on 2 changes with doping (mark 50%); AlScN's piezoelectric constants d, 13% on 7 values (mark 30%); d33 in wurtzite alloys other than AlScN, 57% on 4 values (mark 30%), which misses; their gain in d33, 37% on 6 changes with doping (mark 50%); AlN alloys' coupling, 36% on 7 values (mark 30%) and 65% on 2 changes with doping (mark 50%), which misses; AlN alloys' sound speed, 6% on 5 values (mark 7%) and 20% on 3 changes with doping (mark 50%); AlN alloys' static permittivity, 19% on 8 values (mark 20%); wurtzites' optical permittivity, 12% on 11 values (mark 10%) and 37% on 5 changes with doping (mark 50%), which misses.", "For AlN and its alloys alone, the sizes were off by these amounts: static permittivity −35 to +15% (9 values); constants e −13 to +24% (14 values); constants d −22 to +28% (9 values); coupling −4 to +94% (7 values); stiffness −16 to +14% (19 values); optical permittivity −6 to −3% (3 values).", "Most alloys' measured values are films' or resonators', and laboratories differ by up to about half, so that error may not all be the method's. Strained films, GaN's piezoelectric constants and hosts other than AlN, GaN and ZnO weren't checked against measurements.", "Against denser k-meshes, in three alloys, the semilocal permittivities, stiffnesses and e33 moved by 0.2% at most, and the shears' e by under 2%.", "In 8 polar cells VASP, along our DFT code's patterns of shifts, differed on average by 12.6% in the ions' part of ε33, 1.2% in e33 and 0.3% in C33.", "In 12 nitride alloys, the standard deviation between two or three quasi-random arrangements was 0 to 8% in e33, 1 to 12% in d33f and 0 to 5% in ε33."], "phases": {"wurtzite": {"static_permittivity_33": {"r²SCAN+rVV10": 10.77, "r²SCAN": 10.79, "PBEsol": 11.66, "LDA": 11.42, "HSE06": 10.73}, "static_permittivity_11": {"r²SCAN+rVV10": 8.52, "r²SCAN": 8.55, "PBEsol": 9.13, "LDA": 8.91, "HSE06": 8.47}, "optical_permittivity_33": {"r²SCAN+rVV10": 4.89, "r²SCAN": 4.86, "PBEsol": 5.39, "LDA": 5.32, "HSE06": 4.67}, "optical_permittivity_11": {"r²SCAN+rVV10": 4.52, "r²SCAN": 4.5, "PBEsol": 4.94, "LDA": 4.86, "HSE06": 4.37}, "e33_C_per_m2": {"r²SCAN+rVV10": 1.85, "r²SCAN": 1.78, "PBEsol": 1.95, "LDA": 2.06, "HSE06": 1.83}, "e31_C_per_m2": {"r²SCAN+rVV10": -0.6, "r²SCAN": -0.57, "PBEsol": -0.64, "LDA": -0.67, "HSE06": -0.59}, "e15_C_per_m2": {"r²SCAN+rVV10": -0.27, "r²SCAN": -0.26, "PBEsol": -0.3, "LDA": -0.32, "HSE06": -0.27}, "d33_pm_per_V": {"r²SCAN+rVV10": 8.7, "r²SCAN": 8.2, "PBEsol": 10.4, "LDA": 10.7, "HSE06": 8.7}, "d31_pm_per_V": {"r²SCAN+rVV10": -3.2, "r²SCAN": -3.0, "PBEsol": -3.8, "LDA": -3.9, "HSE06": -3.2}, "d15_pm_per_V": {"r²SCAN+rVV10": -2.5, "r²SCAN": -2.4, "PBEsol": -3.0, "LDA": -3.1, "HSE06": -2.5}, "d33f_pm_per_V": {"r²SCAN+rVV10": 6.32, "r²SCAN": 6.05, "PBEsol": 7.31, "LDA": 7.45, "HSE06": 6.29}, "e31f_C_per_m2": {"r²SCAN+rVV10": -1.29, "r²SCAN": -1.22, "PBEsol": -1.43, "LDA": -1.53, "HSE06": -1.28}, "thickness_coupling_kt2_percent": {"r²SCAN+rVV10": 10.9, "r²SCAN": 10.1, "PBEsol": 12.1, "LDA": 13.2, "HSE06": 10.8}, "C33_GPa": {"r²SCAN+rVV10": 293, "r²SCAN": 294, "PBEsol": 266, "LDA": 276, "HSE06": 291}, "C11_GPa": {"r²SCAN+rVV10": 356, "r²SCAN": 354, "PBEsol": 330, "LDA": 346, "HSE06": 355}, "C12_GPa": {"r²SCAN+rVV10": 134, "r²SCAN": 131, "PBEsol": 130, "LDA": 138, "HSE06": 134}, "C13_GPa": {"r²SCAN+rVV10": 110, "r²SCAN": 107, "PBEsol": 108, "LDA": 115, "HSE06": 110}, "C44_GPa": {"r²SCAN+rVV10": 109, "r²SCAN": 109, "PBEsol": 99, "LDA": 103, "HSE06": 109}, "sound_speed_along_c_km_per_s": {"r²SCAN+rVV10": 9.51, "r²SCAN": 9.5, "PBEsol": 9.17, "LDA": 9.28, "HSE06": 9.47}, "gap_eV": {"r²SCAN+rVV10": 1.62, "r²SCAN": 1.64, "PBEsol": 1.37, "LDA": 1.33, "HSE06": 2.61}, "lattice_constants_A": {"r²SCAN+rVV10": [3.157, 4.994], "r²SCAN": [3.161, 5.003], "PBEsol": [3.167, 5.0], "LDA": [3.142, 4.957], "HSE06": [3.159, 4.992]}, "what_explains_them_in_r²SCAN+rVV10": {"c_over_a": 1.582, "mean_u": 0.3851, "least_and_most_buckling_of_a_column_A": [0.41, 0.66], "volume_per_cation_site_A3": 21.55, "density_g_per_cm3": 3.635, "by_element": {"Al": {"coordination": 3.9, "bond_A": 1.888, "bader_charge_e": 2.5, "born_charge_11_33_e": [2.58, 2.73], "shift_against_N_pm_per_MV_per_cm": 0.24, "shift_against_N_pm_per_percent_of_strain": 0.96}, "Mg": {"coordination": 3.9, "bond_A": 2.045, "bader_charge_e": 1.69, "born_charge_11_33_e": [1.83, 2.06], "shift_against_N_pm_per_MV_per_cm": 0.33, "shift_against_N_pm_per_percent_of_strain": 1.57}, "W": {"coordination": 4.0, "bond_A": 1.871, "bader_charge_e": 2.51, "born_charge_11_33_e": [3.33, 4.4], "shift_against_N_pm_per_MV_per_cm": 0.23, "shift_against_N_pm_per_percent_of_strain": 2.19}, "N": {"coordination": 3.8, "bond_A": 1.902, "bader_charge_e": -2.4, "born_charge_11_33_e": [-2.52, -2.72]}}, "largest_shear_stress_that_the_held_shape_leaves_GPa": 0.2, "effective_polar_frequency_11_33_per_cm": [630, 558], "ions'_part_of_the_permittivity_33": {"linear": 5.89, "between fields of ±1 MV/cm": 5.88}, "with_the_ions_clamped": {"e33_C_per_m2": -0.41, "C33_GPa": 434}, "ions'_part_of_e33_C_per_m2": {"linear": 2.26, "between strains of ±0.5%": 2.26}}}}, "changes": {"from": "AlN, stress-free", "the wurtzite phase's static permittivity along c": {"r²SCAN+rVV10": 1.62, "r²SCAN": 1.62, "PBEsol": 1.87, "LDA": 1.89, "HSE06": 1.58, "methods_agree_on_the_sign": "yes"}, "the wurtzite phase's e33, in C/m²": {"r²SCAN+rVV10": 0.34, "r²SCAN": 0.32, "PBEsol": 0.36, "LDA": 0.42, "HSE06": 0.3, "methods_agree_on_the_sign": "yes"}, "the wurtzite phase's d33 with its plane clamped, in pm/V": {"r²SCAN+rVV10": 2.4, "r²SCAN": 2.24, "PBEsol": 2.83, "LDA": 3.02, "HSE06": 2.27, "methods_agree_on_the_sign": "yes"}, "the wurtzite phase's thickness coupling kt², in %": {"r²SCAN+rVV10": 4.1, "r²SCAN": 3.7, "PBEsol": 4.5, "LDA": 5.3, "HSE06": 3.7, "methods_agree_on_the_sign": "yes"}, "the wurtzite phase's C33, in GPa": {"r²SCAN+rVV10": -91, "r²SCAN": -90, "PBEsol": -88, "LDA": -95, "HSE06": -90, "methods_agree_on_the_sign": "yes"}}, "r²SCAN+rVV10_structure_of_the_wurtzite_phase": {"cell_A": [[9.472, 0.0, 0.0], [0.0, 10.937, 0.0], [0.0, 0.0, 9.987]], "fractional_positions": {"Al": "0.0074 0.0031 0.0045; 0.1646 0.2514 0.0034; 0.9988 0.1652 0.2529; 0.1626 0.4148 0.2520; 0.0001 0.9998 0.4997; 0.1638 0.2516 0.4982; 0.9997 0.1658 0.7500; 0.1592 0.4119 0.7523; 0.0030 0.5027 0.0015; 0.1666 0.7492 0.0037; 0.0044 0.6681 0.2494; 0.1633 0.9148 0.2522; 0.9991 0.5008 0.4996; 0.1638 0.7535 0.5006; 0.0015 0.6696 0.7499; 0.1645 0.9167 0.7502; 0.3247 0.0022 0.0042; 0.4923 0.2486 0.0083; 0.3286 0.1682 0.2537; 0.5014 0.4146 0.2521; 0.4997 0.2480 0.4883; 0.3241 0.1613 0.7525; 0.3236 0.5026 0.0101; 0.4977 0.7392 0.0042; 0.4896 0.9125 0.2552; 0.5033 0.7519 0.5027; 0.4989 0.9188 0.7403; 0.8422 0.2547 0.0053; 0.6697 0.1733 0.2543; 0.6688 0.9977 0.4979; 0.8355 0.2519 0.5004; 0.6737 0.1643 0.7428; 0.8413 0.4165 0.7484; 0.6737 0.5019 0.0045; 0.8371 0.7411 0.0053; 0.8457 0.9104 0.2548; 0.6703 0.5011 0.4917; 0.8343 0.7469 0.4995; 0.6692 0.6765 0.7491; 0.8373 0.9151 0.7392", "Mg": "0.3307 0.9988 0.4971; 0.3333 0.6690 0.2519; 0.3310 0.5011 0.4828; 0.3308 0.6741 0.7393; 0.8354 0.4188 0.2515; 0.6647 0.6676 0.2504", "W": "0.5013 0.4126 0.7450; 0.6679 0.9998 0.9971", "N": "0.9988 0.0022 0.1908; 0.1625 0.2470 0.1910; 0.9975 0.1653 0.4439; 0.1515 0.4110 0.4397; 0.9982 0.0029 0.6932; 0.1645 0.2482 0.6928; 0.9998 0.1663 0.9406; 0.1660 0.4147 0.9404; 0.0114 0.5064 0.1858; 0.1571 0.7578 0.1879; 0.9986 0.6652 0.4416; 0.1524 0.9148 0.4375; 0.0025 0.5019 0.6940; 0.1512 0.7592 0.6897; 0.0002 0.6668 0.9389; 0.1653 0.9177 0.9424; 0.3310 0.0034 0.1930; 0.5008 0.2442 0.1930; 0.3315 0.1786 0.4401; 0.5142 0.4100 0.4443; 0.3327 0.9999 0.7056; 0.5008 0.2445 0.6932; 0.3323 0.1682 0.9434; 0.4995 0.4120 0.9346; 0.3332 0.4830 0.1943; 0.5014 0.7644 0.1816; 0.3339 0.6806 0.4594; 0.5135 0.9155 0.4386; 0.3364 0.4830 0.7002; 0.5133 0.7596 0.6941; 0.3318 0.6632 0.9497; 0.5030 0.9219 0.9421; 0.6686 0.0022 0.1823; 0.8339 0.2382 0.1886; 0.6690 0.1642 0.4437; 0.8335 0.4163 0.4596; 0.6696 0.0017 0.6947; 0.8333 0.2503 0.6947; 0.6651 0.1667 0.9403; 0.8349 0.4161 0.9391; 0.6546 0.4923 0.1830; 0.8439 0.7552 0.1881; 0.6685 0.6653 0.4571; 0.8334 0.9165 0.4434; 0.6652 0.5013 0.6977; 0.8357 0.7511 0.6930; 0.6692 0.6658 0.9396; 0.8323 0.9177 0.9401"}}, "run_times": ["one phase's search with PET-MAD, and its r²SCAN+rVV10 relaxations in our DFT code, 2 runs (96 atoms): 104 to 364 s each on 8 vCPUs (AMD EPYC, Intel Xeon).", "r²SCAN+rVV10 relaxations and responses to fields and strains, for 1 phase, in our DFT code (96 atoms): 802 s on 16 vCPUs (AMD EPYC).", "the phases relaxed again in r²SCAN, in our DFT code, with steps from PET-MAD (96 atoms): 76 s on 8 vCPUs (Intel Xeon).", "r²SCAN relaxations and responses to fields and strains, for 1 phase, in our DFT code (96 atoms): 533 s on 16 vCPUs (AMD EPYC).", "the phases relaxed again in PBEsol, in our DFT code, with steps from PET-MAD (96 atoms): 36 s on 8 vCPUs (Intel Xeon).", "PBEsol relaxations and responses to fields and strains, for 1 phase, in our DFT code (96 atoms): 830 s on 16 vCPUs (Intel Xeon).", "the phases relaxed again in LDA, in our DFT code, with steps from PET-MAD (96 atoms): 62 s on 8 vCPUs (Intel Xeon).", "LDA relaxations and responses to fields and strains, for 1 phase, in our DFT code (96 atoms): 518 s on 16 vCPUs (Intel Xeon).", "HSE06 relaxations and responses to fields and strains, for 1 phase, in our DFT code (96 atoms): 6,417 s on 16 vCPUs (Intel Xeon)."]}